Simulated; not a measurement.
{"formula": "Ca2CrTaO6", "space_group": "P2_1/c", "property": "dielectric response", "method": {"name": "r²SCAN+U (U = 1 eV on Cr) finite displacements for the vibrations and the Born charges, by forces and Berry phases, and HSE06 perturbation theory for the electronic permittivity, at 0 K, in its magnetic order", "program": "dft", "known_error": "In our tests of this method on magnetic insulators in which HSE06 gave a value, most of them with a U, the electronic permittivity was typically 5% from the measured one (12 crystals, whose mean errors reached 10%), and the static one typically 7% (15, many measured at room temperature, whose mean errors reached 21%)."}, "notes": ["Perturbation theory here doesn't take r²SCAN with spin, so the electronic permittivity is HSE06's, on the same structure.", "The indices and the reflectance, at normal incidence, hold well below the gap and above the vibrations, and the polarisability is by Clausius and Mossotti's relation. A single permittivity is a mean over directions, and the single index and the reflectance follow from the mean electronic permittivity. The principal indices are listed lowest first, and the birefringence is their spread.", "Tensors have x along a and y in the plane of a and b, and a Born tensor is that of the atom at its site's listed position, with a row for each direction of the field. An element's sites are numbered in the structure's order.", "The listed frequencies are harmonic, at Γ and transverse, with each degenerate set given once. Stability away from Γ wasn't calculated.", "The values leave out spin–orbit coupling.", "The remaining notes are on the crystal's structure and ground state.", "In our tests on oxides, the gap in r²SCAN with a U missed measured ones by 0.5 eV on average, and was about as often too wide as too narrow.", "r²SCAN+U can choose the wrong magnetic order, or give one to a crystal that really has none."], "caution": "The crystal's structure or ground state is in some doubt; see the notes after the results.", "structure": {"cell": {"a": 5.406, "b": 5.517, "c": 9.393, "beta": 124.93}, "sites": [["Ca", "4e", 0.2383, 0.0454, 0.7486], ["Cr", "2a", 0, 0, 0], ["Ta", "2d", 0.5, 0, 0.5], ["O", "4e", 0.1639, 0.2067, 0.4574], ["O", "4e", 0.2495, 0.7088, 0.455], ["O", "4e", 0.3343, 0.0235, 0.2503]], "relaxed_in": "r²SCAN+U (U = 1 eV on Cr)", "starting_structure": "a calculated one from the Materials Project"}, "values": {"static_permittivity": 20.0, "electronic_permittivity": 4.39, "ionic_permittivity": 15.6, "refractive_index": 2.09, "principal_refractive_indices": [2.088, 2.097, 2.1], "birefringence": 0.012, "reflectance_below_the_gap": 0.125, "electronic_polarisability_Å3_per_formula_unit": 14.5, "static_permittivity_tensor": [[19.4, 0, 0.4], [0, 19.5, 0], [0.4, 0, 21.2]], "electronic_permittivity_tensor": [[4.38, 0, 0.02], [0, 4.41, 0], [0.02, 0, 4.38]], "born_charges_e": [{"site": "Ca", "mean": 2.46, "tensor": [[2.5, 0.12, 0.05], [0.17, 2.45, 0.01], [-0.04, 0.07, 2.42]]}, {"site": "Cr", "mean": 3.79, "tensor": [[3.75, 0.23, -0.29], [-0.16, 3.84, 0.05], [0.25, 0.1, 3.79]]}, {"site": "Ta", "mean": 7.04, "tensor": [[7.04, 0.51, 0.68], [-0.33, 7.05, -0.06], [-0.48, -0.2, 7.04]]}, {"site": "O1", "mean": -2.61, "tensor": [[-3.2, 1.24, -0.19], [1.4, -2.93, 0.11], [-0.1, 0.01, -1.71]]}, {"site": "O2", "mean": -2.63, "tensor": [[-2.85, -1.39, -0.21], [-1.3, -3.34, -0.29], [-0.08, -0.19, -1.72]]}, {"site": "O3", "mean": -2.62, "tensor": [[-1.84, 0.01, 0.16], [0.11, -1.63, 0.06], [0.33, 0.15, -4.41]]}], "infrared_active_frequencies_cm-1": [101, 111, 153, 156, 169, 185, 187, 207, 218, 253, 265, 271, 271, 283, 292, 303, 324, 326, 327, 343, 374, 379, 383, 387, 435, 437, 504, 545, 552, 559, 567, 573, 578], "permittivity_that_each_adds": [0.0, 0.08, 0.08, 0.01, 1.21, 0.2, 0.74, 0.49, 0.53, 0.64, 2.28, 0.3, 1.65, 0.82, 0.49, 0.25, 0.13, 0.14, 0.14, 0.72, 0.59, 0.92, 0.51, 0.77, 0.03, 0.04, 0.02, 0.0, 0.06, 0.58, 0.04, 0.65, 0.52], "other_optical_frequencies_cm-1": [154, 172, 185, 196, 199, 203, 223, 245, 256, 285, 325, 350, 357, 383, 450, 455, 461, 486, 625, 627, 633, 765, 812, 829], "highest_polar_longitudinal_frequency_cm-1": 783}, "ground_state": {"method": "r²SCAN+U", "program": "dft", "energy_above_hull_meV_per_atom": 0, "magnetic_order": "antiferromagnetic"}, "notes_on_the_results": {"notes": ["Of the 15.6 that the ions add to the mean permittivity, 2.28 comes from the vibration at 265 cm⁻¹ (kinetic energy 54% O, 33% Ta and 11% Cr) and 1.65 from that at 271 cm⁻¹ (54% O, 27% Ta and 16% Cr). The lowest vibration that adds 0.1 or more is at 169 cm⁻¹ (50% Ca, 33% O and 17% Cr), and adds 1.21. The polar vibrations' mean frequency, weighted by what each adds and taken over inverse squares, is 266 cm⁻¹.", "The lowest optical vibration's kinetic energy is 66% Ta, 17% Ca and 13% O, and the highest one's 100% O.", "The structure's symmetry forbids piezoelectricity.", "For comparison, the crystal was relaxed again and calculated wholly in PBEsol, with a U of 2.8 eV on Cr. Its volume there is 1.1% smaller. Its gap on the k-mesh is then 2.44 eV. That gives a mean electronic permittivity of 5.27 and a static one of 20.9, with the lowest vibration at 98 cm⁻¹. That relaxation, and any run in PBEsol with phonons or Berry phases, count in this record's times, but not in its values.", "The remaining notes are on the crystal's structure and ground state.", "Learned potentials relaxed some other structures of this formula and put them higher, and DFT didn't calculate them, so one may still be lower."]}, "run_times": {"this_property": ["r²SCAN+U finite-difference Γ-point phonons with their ground state (20 atoms, 72 k-points, spin-polarised): 12 min on 16 vCPUs (AMD EPYC).", "r²SCAN+U single point with Berry-phase polarisation, 31 runs (20 atoms, 144 k-points, spin-polarised): 22 to 40 s each on 16 vCPUs (AMD EPYC), summing to 18 min.", "HSE06 single point (20 atoms, 24 k-points, spin-polarised): 32 s on 16 vCPUs (AMD EPYC).", "HSE06 DFPT permittivity and Born charges with their ground state (20 atoms, 24 k-points, further k-points of its own for the field's response, spin-polarised): 8.0 min on 32 vCPUs (AMD EPYC).", "PBEsol+U single point (20 atoms, 36 k-points, spin-polarised): 14 s on 4 vCPUs (AMD EPYC).", "PBEsol+U single point (20 atoms, 200 k-points, spin-polarised): 23 s on 16 vCPUs (AMD EPYC).", "PBEsol+U relaxation (20 atoms, 36 k-points, spin-polarised, 5 steps): 15 s on 16 vCPUs (AMD EPYC).", "PBEsol+U single point with band energies, 3 runs (20 atoms, 200 k-points, spin-polarised): from 17 s (bands at 51 k-points) to 49 s (bands at 153 k-points) on 16 vCPUs (AMD EPYC), summing to 86 s.", "PBEsol+U DFPT Γ-point phonons, permittivity and Born charges with their ground state (20 atoms, 72 k-points, further k-points of its own for the field's response, spin-polarised): 3.6 min on 16 vCPUs (AMD EPYC).", "Together these used 14 vCPU-hours."]}}